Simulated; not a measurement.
{"formula": "YFe3Si2", "space_group": "P6_3/mmc", "property": "magnetic moments under pressure", "method": {"name": "r²SCAN, from cells of slightly less and more volume with the shape and atoms relaxed, at 0 K", "program": "dft", "known_error": "In our tests of r²SCAN on three strongly magnetic metals, the net moment's fall with pressure was within 12% of the measured one in two of them, but three times too small in YFe₂, and in 29 crystals whose d ln m/d ln V was 1 or more, another meta-GGA found no magnetic order in half, and typically differed by a factor of two in the rest."}, "notes": ["The remaining notes are on the crystal's structure and ground state.", "r²SCAN can give a metal moments that are too large, or that the real one lacks, and can choose the wrong order."], "structure": {"cell": {"a": 3.954, "c": 13.267}, "sites": [["Y", "2b", 0, 0, 0.25], ["Fe", "2a", 0, 0, 0], ["Fe", "4f", "1/3", "2/3", 0.0703], ["Si", "4f", "1/3", "2/3", 0.6059]], "relaxed_in": "r²SCAN", "starting_structure": "a calculated one from the Alexandria database"}, "values": {"log_moment_slope_with_log_volume": 0.98, "hydrostatic_bulk_modulus_GPa": 121}, "ground_state": {"method": "r²SCAN", "program": "dft", "energy_above_hull_meV_per_atom": 0, "magnetic_order": "ferromagnetic"}, "notes_on_the_results": {"notes": ["With 2% less and more volume (steps of 0.02 in ln V), and the shape and atoms relaxed, in the same magnetic order, the pressure changes by +2.53 and −2.32 GPa, which is a bulk modulus of 121 GPa. Each 1% of volume changes a by 0.25% and c by 0.50%.", "The integral of the spin density's size, which is 1.20 μB per atom, changes by −1.96% when squeezed and by +1.97% when stretched, so d ln m/d ln V is 0.98. The net moment changes by −0.110 and +0.109 μB per formula unit."]}, "run_times": {"this_property": ["r²SCAN relaxation in a fixed cell, 5 runs (12 atoms, 676 k-points, spin-polarised): from 19 s (1 step) to 31 s (4 steps) on 16 vCPUs (AMD EPYC), summing to 2.1 min."]}}